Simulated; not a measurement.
{"formula": "Cs6Au2ICl3", "space_group": "C2/m", "property": "relaxed structure and formation energy", "method": {"name": "r²SCAN+rVV10", "program": "our DFT code"}, "notes": ["A learned potential took the relaxation's first steps, and DFT finished it. No distortion of lower symmetry was looked for, except any that an order of spins or orbitals brings, so the crystal may be unstable against one.", "The values with spin–orbit coupling rest on a further run, with no atom moved. All the others leave it out. In our tests on six compounds, our DFT code and VASP differed by 0.01 eV per atom on average in the coupling's effect on the formation energy.", "The hull is built from a list of measured and predicted phases of these elements, in the same method. Most of those were relaxed by a learned potential and then loosely by DFT, which in a few left the potential's cell as it was.", "In our tests the cohesive energies of 22 transition metals missed by 0.4 eV per atom on average, and a compound carries its elements' errors in proportion.", "A label such as Cs1 counts that element's sites, in the structure's order.", "The formation energy is relative to bcc Cs, fcc Au, solid I₂ and Cl₂ molecules.", "Our list of phases has no other structure of this formula, so none was compared.", "In our tests on compounds of Rh, Ir, Pd, Pt or Au with oxygen or a halogen, the gap in r²SCAN+rVV10 was typically 30 to 50% narrower than HSE06's, which may itself be too wide."], "structure": {"cell": {"a": 22.015, "b": 5.022, "c": 10.119, "beta": 104.01}, "sites": [["Cs", "4i", 0.1639, 0, 0.5902], ["Cs", "4i", 0.1746, 0, 0.0805], ["Cs", "4i", 0.4987, 0, 0.2711], ["Au", "4i", 0.3319, 0, 0.6642], ["I", "2a", 0, 0, 0], ["Cl", "2c", 0, 0, 0.5], ["Cl", "4i", 0.3356, 0, 0.1681]], "relaxed_in": "r²SCAN+rVV10", "before_relaxation": {"source": "a calculated one from the Alexandria database", "space_group": "C2/m", "cell": {"a": 22.651, "b": 5.152, "c": 10.429, "beta": 104.04}, "sites": [["Cs", "4i", 0.1641, 0, 0.5903], ["Cs", "4i", 0.1734, 0, 0.0777], ["Cs", "4i", 0.4971, 0, 0.2681], ["Au", "4i", 0.3326, 0, 0.6657], ["I", "2a", 0, 0, 0], ["Cl", "2c", 0, 0, 0.5], ["Cl", "4i", 0.3339, 0, 0.1688]]}}, "values": {"formation_energy_eV_per_atom": -1.506, "energy_above_hull_meV_per_atom": 72, "cohesive_energy_eV_per_atom": 2.98, "band_gap_eV": 3.41, "gap_is_direct": false, "least_direct_gap_eV": 3.5, "density_g_per_cm3": 4.36, "volume_Å3_per_atom": 45.23, "magnetic_order": "none", "formation_energy_with_spin_orbit_eV_per_atom": -1.482, "band_gap_with_spin_orbit_eV": 3.36, "least_direct_gap_with_spin_orbit_eV": 3.44, "dimensions_of_bonding": 3, "is_polar": false, "nearest_neighbours_Å": {"Cs–Cl": 3.41, "Cs–Au": 3.59, "Cs–I": 3.72}, "neighbours": {"Cs1": "3 Cl at 3.50 Å and 3 Au (1 at 3.59 and 2 at 3.61 Å)", "Cs2": "3 Cl (1 at 3.44 and 2 at 3.52 Å), 2 Au at 3.63 Å and 1 I at 3.73 Å [CsCl₃I, with angles of 88, 91, 94 and 178°]", "Cs3": "3 Cl (2 at 3.41 and 1 at 3.49 Å), 1 Au at 3.63 Å and 2 I at 3.72 Å", "Au": "6 Cs (1 at 3.59, 2 at 3.61 and 3 at 3.63 Å) [octahedron, angles 86 to 95°]", "I": "6 Cs (4 at 3.72 and 2 at 3.73 Å) [ICs₆ octahedron, angles 85 to 95°]", "Cl1": "6 Cs (4 at 3.41 and 2 at 3.50 Å) [ClCs₆ octahedron, angles 85 to 95°]", "Cl2": "6 Cs at 3.44 to 3.52 Å [ClCs₆ octahedron, angles 86 to 96°]"}, "lowest_mixture_of_other_formulas": [{"formula": "CsCl", "space_group": "Pm-3m", "share_of_atoms": 0.5, "formation_energy_eV_per_atom": -2.341, "structure_is_from": "the Materials Project"}, {"formula": "CsAu", "space_group": "Cmcm", "share_of_atoms": 0.333, "formation_energy_eV_per_atom": -0.321, "structure_is_from": "Alexandria"}, {"formula": "CsI", "space_group": "Pm-3m", "share_of_atoms": 0.167, "formation_energy_eV_per_atom": -1.802, "structure_is_from": "the Materials Project"}], "energy_above_that_mixture_meV_per_atom": 72}, "notes_on_the_results": {"notes": ["The CsAu in the mixture lies 4 meV per atom below a measured form, which is in space group Pm-3m (COD 1517937).", "No moments survive from a start with parallel spins.", "The band gap is indirect, from a point near k = (0, 0.45, 0.5) to the zone-boundary point k = (1, 0, −0.5). The least direct gap lies at the zone-boundary point k = (1, 0, −0.5). Here k is in the reciprocal axes of the conventional cell."], "on_the_method": {"known_error": "On compounds with a large volume per atom in our tests, it missed measured formation enthalpies by 0.06 eV per atom and volumes by 1.7% on average. Its competing phases and elements may have used any of our builds. Put on one zero, their energies agreed within 0.13 meV per atom in nine of ten, but about one magnetic run in fifty ended in another state."}}, "run_times": {"relaxation_and_ground_state": ["The learned potential PET-MAD, first guess at the structure, which DFT may not use (12 atoms): 26 s on 4 vCPUs (AMD EPYC).", "Our DFT code, r²SCAN+rVV10 single point (12 atoms, 25 k-points, spin-polarised): 5 s on 16 vCPUs (AMD EPYC).", "Our DFT code, r²SCAN+rVV10 single point (12 atoms, 15 k-points): 14 s on 4 vCPUs (Intel Xeon).", "Our DFT code, r²SCAN+rVV10 relaxation, 2 runs (12 atoms): 17 s (80 k-points, 2 steps) and 28 s (25 k-points, 7 steps) on 16 vCPUs (Intel Xeon).", "Our DFT code, r²SCAN+rVV10 single point with band energies, 3 runs (12 atoms, 20 k-points): from 8 s (bands at 29 k-points) to 24 s (bands at 50 k-points) on 16 vCPUs, summing to 44 s.", "Our DFT code, r²SCAN+rVV10+SOC single point with band energies (12 atoms, 15 k-points, bands at 9 k-points): 13 s on 16 vCPUs (Intel Xeon).", "Together these used 31 vCPU-minutes."]}}